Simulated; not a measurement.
{"formula": "Sc2CoRh", "space_group": "Fm-3m", "property": "magnetic ground state among collinear orders", "method": {"name": "r²SCAN", "program": "dft", "known_error": "On metals of V to Ni other than oxides and halides in our tests, it told rightly whether a magnet has a net moment or is an antiferromagnet in 82 of 96, made strong magnets' net moments 14% too large on average, and gave moments to 13 of 22 that have no magnetic order. Its competing phases and elements may have used any of our builds. Put on one zero, their energies agreed within 0.13 meV per atom in nine of ten, but about one magnetic run in fifty ended in another state."}, "notes": ["The moments are spins alone, and a site's is that within a sphere whose radius is about 0.4 of its atom's shortest bond.", "r²SCAN puts the magnetic metals Cr, Fe and Co too low in energy beside many of their compounds, so one that has been made can seem unstable, most of all where that element is among its competing phases.", "Plain r²SCAN's moments in the antiferromagnetic metals that we tested were about right where the measured ones are large, but 1 to 2 μB too high where those are about 2 μB or less. Plain r²SCAN also gives moments, small or large, to many metals that have no magnetic order."], "caution": "Some of these results are doubtful; see the notes after them.", "structure": {"cell": {"a": 6.366}, "sites": [["Sc", "8c", 0.25, 0.25, 0.25], ["Co", "4a", 0, 0, 0], ["Rh", "4b", 0.5, 0.5, 0.5]], "relaxed_in": "r²SCAN", "starting_structure": "a calculated one from the Alexandria database"}, "values": {"magnetic_order": "antiferromagnetic", "kind_of_order_is_decided_in_this_method": true, "net_moment_μB_per_formula_unit": 0.0, "site_moments_μB": {"Co": [1.28, -1.28], "Rh": [0.12, -0.12]}, "list_of_orders": [{"order": "the ground state's order (spins opposed in 2/3 of the Co–Co pairs at 4.50 Å and none at 6.37 Å)", "energy_meV_per_magnetic_atom": -41}, {"order": "spins opposed in 2/3 of the Co–Co pairs at 4.50 Å and 1/3 at 6.37 Å", "energy_meV_per_magnetic_atom": -3.2}, {"order": "parallel spins", "energy_meV_per_magnetic_atom": 0}, {"order": "spins opposed in half of the Co–Co pairs at 4.50 Å and all at 6.37 Å", "energy_meV_per_magnetic_atom": 112}]}, "ground_state": {"method": "r²SCAN", "program": "dft", "energy_above_hull_meV_per_atom": 10}, "notes_on_the_results": {"notes": ["By their coarse meshes of k-points, the list's energies can be several meV off.", "The crystal lies 10 meV per atom above another structure of this formula, one from Alexandria in space group P4/mmm.", "Spins are opposed in 2/3 of the Co–Co pairs at 4.50 Å and in none at 6.37 Å. The spins form alternating (100) layers, 3.2 Å apart.", "This is the lowest state found from five collinear starts. The list's distances and energies, per Co, are from rougher runs with fewer k-points, on the structure relaxed from parallel spins. With the two compared states relaxed and with the full k-points, this state lies 48 meV per Co below parallel spins. The list leaves out the state without moments, which lies at +166.", "In its magnetic order, a distortion strains the crystal by up to 0.4%, which is averaged out in the structure that is given."]}}